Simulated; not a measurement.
{"formula": "C21H15ClO", "space_group": "Cc", "property": "refractive index and optical absorption", "method": {"name": "r²SCAN+rVV10 by independent particles, moved to HSE06's gap, without excitons, local fields, phonons or spin–orbit coupling", "program": "dft", "known_error": "In our tests on three crystals of molecules or rare-gas atoms the refractive index was 6 to 9% too high, partly because their relaxed cells are denser than the measured ones."}, "notes": ["Local fields, which are strong in a molecule or a molecular ion, would lower the index most along its bonds, and can halve the birefringence, though they hardly changed a carbonate's.", "The onsets rest on HSE06's gap, which is too narrow in such crystals, and leave out excitons, which lower a real edge and so take back much of that error, or reverse it. In our two tests, that gap lay 0.3 and 0.4 eV above the measured edge of absorption.", "Coordinates of k are in the reciprocal axes of the conventional cell.", "The remaining notes are on the crystal's structure and ground state.", "In a crystal of molecules, the gap in r²SCAN+rVV10 was typically 35 to 45% narrower than by G₀W₀ in our tests."], "structure": {"cell": {"a": 36.501, "b": 6.982, "c": 5.894, "beta": 92.64}, "sites": [["C", "4a", 0, 0.1625, 0], ["C", "4a", 0.0137, 0.334, 0.5881], ["C", "4a", 0.0354, 0.1679, 0.9238], ["C", "4a", 0.0431, 0.2515, 0.7148], ["C", "4a", 0.0806, 0.2524, 0.6304], ["C", "4a", 0.0876, 0.326, 0.4153], ["C", "4a", 0.1108, 0.1798, 0.7605], ["C", "4a", 0.1226, 0.3291, 0.336], ["C", "4a", 0.1459, 0.1842, 0.6823], ["C", "4a", 0.1527, 0.2591, 0.4672], ["C", "4a", 0.1885, 0.2599, 0.3709], ["C", "4a", 0.2209, 0.2166, 0.4763], ["C", "4a", 0.2544, 0.2141, 0.3462], ["C", "4a", 0.2904, 0.2287, 0.4735], ["C", "4a", 0.2936, 0.307, 0.6914], ["C", "4a", 0.322, 0.1721, 0.3667], ["C", "4a", 0.3278, 0.332, 0.7998], ["C", "4a", 0.3564, 0.193, 0.4742], ["C", "4a", 0.3588, 0.2745, 0.6902], ["C", "4a", 0.4711, 0.2588, 0.3693], ["C", "4a", 0.4783, 0.1711, 0.1644], ["H", "4a", 0.0179, 0.4043, 0.4279], ["H", "4a", 0.0572, 0.1034, 0.0287], ["H", "4a", 0.0654, 0.3816, 0.3065], ["H", "4a", 0.107, 0.1182, 0.9262], ["H", "4a", 0.1271, 0.3874, 0.1689], ["H", "4a", 0.1683, 0.1258, 0.7882], ["H", "4a", 0.189, 0.299, 0.1921], ["H", "4a", 0.2233, 0.1825, 0.6559], ["H", "4a", 0.2696, 0.3507, 0.7793], ["H", "4a", 0.3192, 0.1107, 0.198], ["H", "4a", 0.3303, 0.395, 0.9675], ["H", "4a", 0.3809, 0.1473, 0.3925], ["H", "4a", 0.4435, 0.2655, 0.4281], ["H", "4a", 0.4563, 0.1047, 0.0626], ["H", "4a", 0.495, 0.4046, 0.6614], ["O", "4a", 0.2531, 0.2027, 0.1376], ["Cl", "4a", 0.4014, 0.3043, 0.8287]], "relaxed_in": "r²SCAN+rVV10", "starting_structure": "a measured one from the Crystallography Open Database"}, "values": {"refractive_index_at_long_wavelengths": 1.94, "electronic_permittivity": 3.83, "refractive_index_at_589_nm": 2.09, "refractive_index_at_589_nm_by_polarisation": {"along b": 1.63, "nearly perpendicular to the ab plane": 1.97, "at 9° from a": 2.68}, "birefringence_at_long_wavelengths": 0.713, "birefringence_at_589_nm": 1.047, "abbe_number": 5.3, "onset_of_direct_absorption_at_1_per_μm_eV": 2.92, "onset_above_band_gap_eV": 0.03, "onset_of_direct_absorption_at_10_per_μm_eV": 2.94, "direct_absorption_at_589_nm_per_μm": 0, "efficiency_of_an_ideal_solar_cell_0.5_μm_thick_by_direct_absorption_percent": 5.6}, "ground_state": {"method": "r²SCAN+rVV10", "program": "dft", "energy_above_hull_meV_per_atom": 194, "magnetic_order": "none"}, "notes_on_the_results": {"notes": ["Every transition is moved up by 0.61 eV, which makes the least direct gap 2.92 eV, as in HSE06. The band gap in HSE06 is 2.89 eV, and without phonons nothing is absorbed between the two.", "The transition across r²SCAN+rVV10's least direct gap, at the zone-boundary point k = (1, 0, 0), is allowed: its Kane energy 2|p|²/m is 1.60 eV, as a mean over polarisations. That is summed over the 2 transitions within about 0.03 eV of the lowest.", "Some polarisation reaches 1 per μm at 2.92 eV, and each has done so by 3.32 eV. But they don't all reach it at once until 3.72 eV.", "Up to 10 eV, the mean ε₂, smoothed by 0.1 eV, has peaks of 7.0 at 3.1 eV, 2.1 at 4.2 eV, 4.5 at 5.6 eV and 1.4 at 7.2 eV.", "The mean indices, the absorption, its onsets and the efficiency are from n and k averaged over the three principal polarisations, whose permittivities are the eigenvalues of the complex tensor. The electronic permittivity is the mean of those eigenvalues in the static limit, and so needn't be the mean index squared.", "Sunlight (AM1.5G) offers 2.5 mA/cm² above the band gap of 2.89 eV, of which a film 500 nm thick on a mirror, with no reflection at its front, absorbs 2.3. With only the radiative loss of a perfect absorber with that gap, a film's efficiency would be 5.6%.", "The remaining notes are on the crystal's structure and ground state.", "Its volume ends 7% smaller than in the measured structure from which it began. The calculation leaves out thermal and zero-point expansion."]}, "run_times": {"this_property": ["HSE06 single point with band energies (76 atoms, 12 k-points, bands at 5 k-points): 63 s on 32 vCPUs (Intel Xeon).", "r²SCAN+rVV10 single point with independent-particle optics (76 atoms, 25 k-points, 294 bands, k·p interpolation between the k-points): 77 s on 16 vCPUs (Intel Xeon).", "r²SCAN+rVV10 single point with independent-particle optics (76 atoms, 25 k-points, 1 k-point for the optics, 98 empty bands): 63 s on 16 vCPUs (Intel Xeon).", "Together these used 71 vCPU-minutes."]}}